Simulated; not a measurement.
{"series": "the reactions of one O vacancy (at O197, a vacancy of O) in a stack of SiO₂ on Si(001), by the reagent", "what_changes": "the reagent", "about": "These values are gathered from the members' own records, and the series may have further members that aren't given here. A pair of members is compared in the methods that have both. The methods disagree on it if two put it in opposite orders, each by more than any stated margin, and it's otherwise too close to tell if one is within that margin. Signs are counted likewise. A percentage is null where the mean size is within the margin. Agreement between methods doesn't show that they're right.", "quantities": [{"quantity": "the barrier from the start, in eV", "methods_and_checks": [{"for": ["H that leaves"], "about": "Plane-wave PAW DFT, with waves that fade out about a cutoff of 510 eV and end at 561, the one k-point (¼, ¼, ¼) and 0.01 eV of Gaussian smearing. A learned potential proposed each route, and r²SCAN and HSE06 each relaxed its ends and its elastic band, unless a member's note says otherwise. The other hybrids are single points on HSE06's path, and the other functionals on r²SCAN's. Each member has its own lowest route, so the partner atoms can differ, as well as what the series changes. A route has a start and an end. Each is this route's own local minimum, with the reactants or the products side by side, and their lowest form can lie well under it. Against 10 measured activation energies of H₂'s reaction with dangling bonds and of the H's loss, with zero-point terms, HSE06 was 0.35 eV off on average (16% of their size). That missed our marks, but beat predicting no change between like cases. The others' mean misses were: HISS 0.36 eV (17%), r²SCAN 0.39 eV (18%). At the Si and Ge of a channel, its barriers counted from H₂ in the gas were on average 0.33 eV too low (21%), and its energies to free an H atom 0.48 eV too high (18%). Some of the measured barriers count from H₂ dissolved in the oxide, which could move that first error by 0.1 eV (6%) either way. Those are all in Si, SiGe, SiC or SiO₂, and no other material's, passivant's or step's energy was checked."}, {"for": ["HCl", "HF"], "about": "Plane-wave PAW DFT, with waves that fade out about a cutoff of 510 eV and end at 561, the one k-point (¼, ¼, ¼) and 0.01 eV of Gaussian smearing. A learned potential proposed each route, and r²SCAN and HSE06 each relaxed its ends and its elastic band, unless a member's note says otherwise. The other hybrids are single points on HSE06's path, and the other functionals on r²SCAN's. Each member has its own lowest route, so the partner atoms can differ, as well as what the series changes. A route has a start and an end. Each is this route's own local minimum, with the reactants or the products side by side, and their lowest form can lie well under it. A site alone was relaxed once from the clean stack's structure, with no search for lower forms. Against 10 measured activation energies of H₂'s reaction with dangling bonds and of the H's loss, with zero-point terms, HSE06 was 0.35 eV off on average (16% of their size). That missed our marks, but beat predicting no change between like cases. The others' mean misses were: HISS 0.36 eV (17%), r²SCAN 0.39 eV (18%). At the Si and Ge of a channel, its barriers counted from H₂ in the gas were on average 0.33 eV too low (21%), and its energies to free an H atom 0.48 eV too high (18%). Some of the measured barriers count from H₂ dissolved in the oxide, which could move that first error by 0.1 eV (6%) either way. Those are all in Si, SiGe, SiC or SiO₂, and no other material's, passivant's or step's energy was checked."}], "members": [{"member": "H that leaves", "note": "The step is Si–H–Si → Si–Si + H on a nearby anion, in a cell of charge +1. In HSE06 the path passes a well of at least 0.46 eV, so it is more than one step, and only one of its tops was climbed. In r²SCAN the path passes a well of at least 0.40 eV, so it is more than one step, and only one of its tops was climbed. In r²SCAN another route's end, with the products placed otherwise, lies 0.15 eV under this one's, so the barrier from there is that much higher.", "HSE06": 1.39, "HISS": 1.61, "r²SCAN": 1.39}, {"member": "HCl", "note": "The step is Si–Si + HCl → Si–Cl + H–Si.", "HSE06": 1.23, "HISS": 1.32, "r²SCAN": 1.08, "r²SCAN+rVV10": 1.07, "RPBE": 1.17}, {"member": "HF", "note": "The step is Si–Si + HF → Si–F + H–Si.", "HSE06": 1.6, "HISS": 1.67, "r²SCAN": 1.42, "r²SCAN+rVV10": 1.4, "RPBE": 1.67}], "agreement": {"margin": 0.05, "all methods": {"on_each_member's_sign": {"agree": 3, "disagree": 0}, "on_each_pair's_order": {"agree": 2, "disagree": 0, "too_close_to_tell": 1}}, "HISS against HSE06": {"on_each_member's_sign": {"agree": 3, "disagree": 0}, "on_each_pair's_order": {"agree": 3, "disagree": 0}, "mean_difference": 0.127, "mean_absolute_difference_as_percent_of_the_mean_size": 9.0, "mean_absolute_difference_in_changes_between_members_as_percent_of_their_mean_size": 40.5}, "r²SCAN against HSE06": {"on_each_member's_sign": {"agree": 3, "disagree": 0}, "on_each_pair's_order": {"agree": 2, "disagree": 0, "too_close_to_tell": 1}, "mean_difference": -0.11, "mean_absolute_difference_as_percent_of_the_mean_size": 7.8, "mean_absolute_difference_in_changes_between_members_as_percent_of_their_mean_size": 48.6}, "r²SCAN+rVV10 against HSE06": {"on_each_member's_sign": {"agree": 2, "disagree": 0}, "on_each_pair's_order": {"agree": 1, "disagree": 0}, "mean_difference": -0.18, "mean_absolute_difference_as_percent_of_the_mean_size": 12.7, "mean_absolute_difference_in_changes_between_members_as_percent_of_their_mean_size": 10.8}, "RPBE against HSE06": {"on_each_member's_sign": {"agree": 2, "disagree": 0}, "on_each_pair's_order": {"agree": 1, "disagree": 0}, "mean_difference": 0.005, "mean_absolute_difference_as_percent_of_the_mean_size": 4.6, "mean_absolute_difference_in_changes_between_members_as_percent_of_their_mean_size": 35.1}}}, {"quantity": "the reverse barrier, in eV", "methods_and_checks": [{"for": ["H that leaves"], "about": "Plane-wave PAW DFT, with waves that fade out about a cutoff of 510 eV and end at 561, the one k-point (¼, ¼, ¼) and 0.01 eV of Gaussian smearing. A learned potential proposed each route, and r²SCAN and HSE06 each relaxed its ends and its elastic band, unless a member's note says otherwise. The other hybrids are single points on HSE06's path, and the other functionals on r²SCAN's. Each member has its own lowest route, so the partner atoms can differ, as well as what the series changes. A route has a start and an end. Each is this route's own local minimum, with the reactants or the products side by side, and their lowest form can lie well under it. Against 10 measured activation energies of H₂'s reaction with dangling bonds and of the H's loss, with zero-point terms, HSE06 was 0.35 eV off on average (16% of their size). That missed our marks, but beat predicting no change between like cases. The others' mean misses were: HISS 0.36 eV (17%), r²SCAN 0.39 eV (18%). At the Si and Ge of a channel, its barriers counted from H₂ in the gas were on average 0.33 eV too low (21%), and its energies to free an H atom 0.48 eV too high (18%). Some of the measured barriers count from H₂ dissolved in the oxide, which could move that first error by 0.1 eV (6%) either way. Those are all in Si, SiGe, SiC or SiO₂, and no other material's, passivant's or step's energy was checked."}, {"for": ["HCl", "HF"], "about": "Plane-wave PAW DFT, with waves that fade out about a cutoff of 510 eV and end at 561, the one k-point (¼, ¼, ¼) and 0.01 eV of Gaussian smearing. A learned potential proposed each route, and r²SCAN and HSE06 each relaxed its ends and its elastic band, unless a member's note says otherwise. The other hybrids are single points on HSE06's path, and the other functionals on r²SCAN's. Each member has its own lowest route, so the partner atoms can differ, as well as what the series changes. A route has a start and an end. Each is this route's own local minimum, with the reactants or the products side by side, and their lowest form can lie well under it. A site alone was relaxed once from the clean stack's structure, with no search for lower forms. Against 10 measured activation energies of H₂'s reaction with dangling bonds and of the H's loss, with zero-point terms, HSE06 was 0.35 eV off on average (16% of their size). That missed our marks, but beat predicting no change between like cases. The others' mean misses were: HISS 0.36 eV (17%), r²SCAN 0.39 eV (18%). At the Si and Ge of a channel, its barriers counted from H₂ in the gas were on average 0.33 eV too low (21%), and its energies to free an H atom 0.48 eV too high (18%). Some of the measured barriers count from H₂ dissolved in the oxide, which could move that first error by 0.1 eV (6%) either way. Those are all in Si, SiGe, SiC or SiO₂, and no other material's, passivant's or step's energy was checked."}], "members": [{"member": "H that leaves", "note": "The step is Si–H–Si → Si–Si + H on a nearby anion, in a cell of charge +1. In HSE06 the path passes a well of at least 0.46 eV, so it is more than one step, and only one of its tops was climbed. In r²SCAN the path passes a well of at least 0.40 eV, so it is more than one step, and only one of its tops was climbed. In r²SCAN another route's end, with the products placed otherwise, lies 0.15 eV under this one's, so the barrier from there is that much higher.", "HSE06": 0.76, "HISS": 0.88, "r²SCAN": 0.63}, {"member": "HCl", "note": "The step is Si–Si + HCl → Si–Cl + H–Si.", "HSE06": 0.9, "HISS": 1.06, "r²SCAN": 0.78, "r²SCAN+rVV10": 0.78, "RPBE": 0.53}, {"member": "HF", "note": "The step is Si–Si + HF → Si–F + H–Si.", "HSE06": 2.0, "HISS": 2.24, "r²SCAN": 1.99, "r²SCAN+rVV10": 1.97, "RPBE": 1.69}], "agreement": {"margin": 0.05, "all methods": {"on_each_member's_sign": {"agree": 3, "disagree": 0}, "on_each_pair's_order": {"agree": 3, "disagree": 0}}, "HISS against HSE06": {"on_each_member's_sign": {"agree": 3, "disagree": 0}, "on_each_pair's_order": {"agree": 3, "disagree": 0}, "mean_difference": 0.173, "mean_absolute_difference_as_percent_of_the_mean_size": 14.2, "mean_absolute_difference_in_changes_between_members_as_percent_of_their_mean_size": 9.7}, "r²SCAN against HSE06": {"on_each_member's_sign": {"agree": 3, "disagree": 0}, "on_each_pair's_order": {"agree": 3, "disagree": 0}, "mean_difference": -0.0867, "mean_absolute_difference_as_percent_of_the_mean_size": 7.1, "mean_absolute_difference_in_changes_between_members_as_percent_of_their_mean_size": 9.7}, "r²SCAN+rVV10 against HSE06": {"on_each_member's_sign": {"agree": 2, "disagree": 0}, "on_each_pair's_order": {"agree": 1, "disagree": 0}, "mean_difference": -0.075, "mean_absolute_difference_as_percent_of_the_mean_size": 5.2, "mean_absolute_difference_in_changes_between_members_as_percent_of_their_mean_size": 8.2}, "RPBE against HSE06": {"on_each_member's_sign": {"agree": 2, "disagree": 0}, "on_each_pair's_order": {"agree": 1, "disagree": 0}, "mean_difference": -0.34, "mean_absolute_difference_as_percent_of_the_mean_size": 23.4, "mean_absolute_difference_in_changes_between_members_as_percent_of_their_mean_size": 5.5}}}, {"quantity": "the reaction energy, in eV", "methods_and_checks": [{"for": ["H that leaves"], "about": "Plane-wave PAW DFT, with waves that fade out about a cutoff of 510 eV and end at 561, the one k-point (¼, ¼, ¼) and 0.01 eV of Gaussian smearing. A learned potential proposed each route, and r²SCAN and HSE06 each relaxed its ends and its elastic band, unless a member's note says otherwise. The other hybrids are single points on HSE06's path, and the other functionals on r²SCAN's. Each member has its own lowest route, so the partner atoms can differ, as well as what the series changes. A route has a start and an end. Each is this route's own local minimum, with the reactants or the products side by side, and their lowest form can lie well under it. Against 10 measured activation energies of H₂'s reaction with dangling bonds and of the H's loss, with zero-point terms, HSE06 was 0.35 eV off on average (16% of their size). That missed our marks, but beat predicting no change between like cases. The others' mean misses were: HISS 0.36 eV (17%), r²SCAN 0.39 eV (18%). At the Si and Ge of a channel, its barriers counted from H₂ in the gas were on average 0.33 eV too low (21%), and its energies to free an H atom 0.48 eV too high (18%). Some of the measured barriers count from H₂ dissolved in the oxide, which could move that first error by 0.1 eV (6%) either way. Those are all in Si, SiGe, SiC or SiO₂, and no other material's, passivant's or step's energy was checked."}, {"for": ["HCl", "HF"], "about": "Plane-wave PAW DFT, with waves that fade out about a cutoff of 510 eV and end at 561, the one k-point (¼, ¼, ¼) and 0.01 eV of Gaussian smearing. A learned potential proposed each route, and r²SCAN and HSE06 each relaxed its ends and its elastic band, unless a member's note says otherwise. The other hybrids are single points on HSE06's path, and the other functionals on r²SCAN's. Each member has its own lowest route, so the partner atoms can differ, as well as what the series changes. A route has a start and an end. Each is this route's own local minimum, with the reactants or the products side by side, and their lowest form can lie well under it. A site alone was relaxed once from the clean stack's structure, with no search for lower forms. Against 10 measured activation energies of H₂'s reaction with dangling bonds and of the H's loss, with zero-point terms, HSE06 was 0.35 eV off on average (16% of their size). That missed our marks, but beat predicting no change between like cases. The others' mean misses were: HISS 0.36 eV (17%), r²SCAN 0.39 eV (18%). At the Si and Ge of a channel, its barriers counted from H₂ in the gas were on average 0.33 eV too low (21%), and its energies to free an H atom 0.48 eV too high (18%). Some of the measured barriers count from H₂ dissolved in the oxide, which could move that first error by 0.1 eV (6%) either way. Those are all in Si, SiGe, SiC or SiO₂, and no other material's, passivant's or step's energy was checked."}], "members": [{"member": "H that leaves", "note": "The step is Si–H–Si → Si–Si + H on a nearby anion, in a cell of charge +1. In HSE06 the path passes a well of at least 0.46 eV, so it is more than one step, and only one of its tops was climbed. In r²SCAN the path passes a well of at least 0.40 eV, so it is more than one step, and only one of its tops was climbed. In r²SCAN another route's end, with the products placed otherwise, lies 0.15 eV under this one's, so the barrier from there is that much higher.", "HSE06": 0.64, "HISS": 0.73, "r²SCAN": 0.76}, {"member": "HCl", "note": "The step is Si–Si + HCl → Si–Cl + H–Si.", "HSE06": 0.34, "HISS": 0.25, "r²SCAN": 0.3, "r²SCAN+rVV10": 0.29, "RPBE": 0.64}, {"member": "HF", "note": "The step is Si–Si + HF → Si–F + H–Si.", "HSE06": -0.41, "HISS": -0.57, "r²SCAN": -0.57, "r²SCAN+rVV10": -0.57, "RPBE": -0.02}], "agreement": {"margin": 0.05, "all methods": {"on_each_member's_sign": {"agree": 2, "disagree": 0, "too_close_to_tell": 1}, "on_each_pair's_order": {"agree": 3, "disagree": 0}}, "HISS against HSE06": {"on_each_member's_sign": {"agree": 3, "disagree": 0}, "on_each_pair's_order": {"agree": 3, "disagree": 0}, "mean_difference": -0.0533, "mean_absolute_difference_as_percent_of_the_mean_size": 24.5, "mean_absolute_difference_in_changes_between_members_as_percent_of_their_mean_size": 23.8}, "r²SCAN against HSE06": {"on_each_member's_sign": {"agree": 3, "disagree": 0}, "on_each_pair's_order": {"agree": 3, "disagree": 0}, "mean_difference": -0.0267, "mean_absolute_difference_as_percent_of_the_mean_size": 23.0, "mean_absolute_difference_in_changes_between_members_as_percent_of_their_mean_size": 26.7}, "r²SCAN+rVV10 against HSE06": {"on_each_member's_sign": {"agree": 2, "disagree": 0}, "on_each_pair's_order": {"agree": 1, "disagree": 0}, "mean_difference": -0.105, "mean_absolute_difference_as_percent_of_the_mean_size": 28.0, "mean_absolute_difference_in_changes_between_members_as_percent_of_their_mean_size": 14.7}, "RPBE against HSE06": {"on_each_member's_sign": {"agree": 1, "disagree": 0, "too_close_to_tell": 1}, "on_each_pair's_order": {"agree": 1, "disagree": 0}, "mean_difference": 0.345, "mean_absolute_difference_as_percent_of_the_mean_size": 92.0, "mean_absolute_difference_in_changes_between_members_as_percent_of_their_mean_size": 12.0}}}, {"quantity": "the top's height over the separated reactants, with the site neutral, any molecule in the gas and any carrier at the band edge of Si, in eV", "methods_and_checks": ["Plane-wave PAW DFT, with waves that fade out about a cutoff of 510 eV and end at 561, the one k-point (¼, ¼, ¼) and 0.01 eV of Gaussian smearing. A learned potential proposed each route, and r²SCAN and HSE06 each relaxed its ends and its elastic band, unless a member's note says otherwise. The other hybrids are single points on HSE06's path, and the other functionals on r²SCAN's. Each member has its own lowest route, so the partner atoms can differ, as well as what the series changes. A route has a start and an end. Each is this route's own local minimum, with the reactants or the products side by side, and their lowest form can lie well under it. A site alone was relaxed once from the clean stack's structure, with no search for lower forms. Against 10 measured activation energies of H₂'s reaction with dangling bonds and of the H's loss, with zero-point terms, HSE06 was 0.35 eV off on average (16% of their size). That missed our marks, but beat predicting no change between like cases. The others' mean misses were: HISS 0.36 eV (17%), r²SCAN 0.39 eV (18%). At the Si and Ge of a channel, its barriers counted from H₂ in the gas were on average 0.33 eV too low (21%), and its energies to free an H atom 0.48 eV too high (18%). Some of the measured barriers count from H₂ dissolved in the oxide, which could move that first error by 0.1 eV (6%) either way. Those are all in Si, SiGe, SiC or SiO₂, and no other material's, passivant's or step's energy was checked."], "members": [{"member": "HCl", "note": "The step is Si–Si + HCl → Si–Cl + H–Si.", "HSE06": 1.33, "HISS": 1.37, "r²SCAN": 0.97, "r²SCAN+rVV10": 0.69, "RPBE": 1.63}, {"member": "HF", "note": "The step is Si–Si + HF → Si–F + H–Si.", "HSE06": 1.34, "HISS": 1.39, "r²SCAN": 1.05, "r²SCAN+rVV10": 0.9, "RPBE": 1.56}], "agreement": {"margin": 0.05, "all methods": {"on_each_member's_sign": {"agree": 2, "disagree": 0}, "on_each_pair's_order": {"agree": 0, "disagree": 1}}, "HISS against HSE06": {"on_each_member's_sign": {"agree": 2, "disagree": 0}, "on_each_pair's_order": {"agree": 0, "disagree": 0, "too_close_to_tell": 1}, "mean_difference": 0.045, "mean_absolute_difference_as_percent_of_the_mean_size": 3.4, "mean_absolute_difference_in_changes_between_members_as_percent_of_their_mean_size": null}, "r²SCAN against HSE06": {"on_each_member's_sign": {"agree": 2, "disagree": 0}, "on_each_pair's_order": {"agree": 0, "disagree": 0, "too_close_to_tell": 1}, "mean_difference": -0.325, "mean_absolute_difference_as_percent_of_the_mean_size": 24.3, "mean_absolute_difference_in_changes_between_members_as_percent_of_their_mean_size": null}, "r²SCAN+rVV10 against HSE06": {"on_each_member's_sign": {"agree": 2, "disagree": 0}, "on_each_pair's_order": {"agree": 0, "disagree": 0, "too_close_to_tell": 1}, "mean_difference": -0.54, "mean_absolute_difference_as_percent_of_the_mean_size": 40.4, "mean_absolute_difference_in_changes_between_members_as_percent_of_their_mean_size": null}, "RPBE against HSE06": {"on_each_member's_sign": {"agree": 2, "disagree": 0}, "on_each_pair's_order": {"agree": 0, "disagree": 0, "too_close_to_tell": 1}, "mean_difference": 0.26, "mean_absolute_difference_as_percent_of_the_mean_size": 19.5, "mean_absolute_difference_in_changes_between_members_as_percent_of_their_mean_size": null}}}]}